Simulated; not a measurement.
{"formula": "Tl2Zn2CrSe4", "space_group": "C2/m", "property": "refractive index and optical absorption", "method": {"name": "r²SCAN+rVV10 by independent particles, moved to HSE06's gap, without excitons, local fields, phonons or spin–orbit coupling", "program": "dft", "known_error": "We have no test on magnets, and in our tests on 54 other crystals with direct gaps over 1.2 eV, it missed the refractive index measured below the gap by 3% on average."}, "notes": ["In a magnet one shift for all transitions is crude, and those within an ion's own shell, which colour many such crystals, are missing. If p, d or f levels of Tl form a band edge, spin–orbit coupling mixes them, which can brighten a weak or forbidden transition, though not one that parity forbids, and can shrink the spread between polarisations.", "HSE06 can open a false gap in a magnetic chalcogenide, pnictide or intermetallic compound of V, Cr, Fe, Co or Ni that is really a metal, or make a real gap far too wide: in one of our tests three times the measured one.", "The onsets share the error of HSE06's gap. In our tests on 44 magnetic insulators of 3d metals, HSE06 missed the measured gap, mostly an edge of absorption, by 0.7 eV on average, and was usually too wide.", "The remaining notes are on the crystal's structure and ground state.", "Without a U, the gap in r²SCAN+rVV10 of a compound with moments on an open d shell can be several times too narrow.", "With spin–orbit coupling a gap in r²SCAN+rVV10 is usually too narrow, so it needn't be nearer the real one than the gap without.", "r²SCAN+rVV10 can choose the wrong magnetic order, or give one to a crystal that really has none."], "caution": "Some of these results are doubtful; see the notes after them.", "values": {"refractive_index_at_long_wavelengths": 2.79, "electronic_permittivity": 7.77, "refractive_index_at_589_nm": 3.14, "refractive_index_at_589_nm_by_polarisation": {"along b": 3.02, "at 28° from c": 3.07, "at 45° from a": 3.31}, "birefringence_at_long_wavelengths": 0.103, "birefringence_at_589_nm": 0.282, "abbe_number": null, "onset_of_direct_absorption_at_1_per_μm_eV": 2.27, "onset_above_band_gap_eV": 0.66, "onset_of_direct_absorption_at_10_per_μm_eV": 2.79, "direct_absorption_at_589_nm_per_μm": 0, "efficiency_of_an_ideal_solar_cell_0.5_μm_thick_by_direct_absorption_percent": 11.6}, "structure": {"cell": {"a": 15.843, "b": 3.862, "c": 7.486, "beta": 107.36}, "sites": [["Tl", "4i", 0.1218, 0, 0.5333], ["Zn", "4i", 0.3285, 0, 0.0114], ["Cr", "2a", 0, 0, 0], ["Se", "4i", 0.2165, 0, 0.1984], ["Se", "4i", 0.4797, 0, 0.2138]], "relaxed_in": "r²SCAN+rVV10", "starting_structure": "a calculated one from the Alexandria database"}, "ground_state": {"method": "r²SCAN+rVV10", "program": "dft", "energy_above_hull_meV_per_atom": 55, "magnetic_order": "antiferromagnetic"}, "notes_on_the_results": {"notes": ["Every transition is moved up by 0.98 eV, which makes the least direct gap 2.12 eV, as in HSE06. The band gap in HSE06 is 1.60 eV, and without phonons nothing is absorbed between the two.", "The transition across r²SCAN+rVV10's least direct gap is forbidden or nearly so: its Kane energy 2|p|²/m is under 0.01 eV. The first transition at that point whose mean Kane energy is 1 eV or more lies 2.41 eV higher.", "Some polarisation reaches 1 per μm at 2.25 eV, and at 2.61 eV all of them do, a spread of 0.36 eV. The first polarisation lies at 48° from a and the last at 19° from c, 78° apart.", "Up to 9 eV, the mean ε₂, smoothed by 0.1 eV, has a peak of 13 at 5.4 eV.", "The mean index rises by 0.2667 from 656 to 486 nm, for an Abbe number of 8.0, which doesn't count, since the crystal absorbs at or near those wavelengths.", "Sunlight (AM1.5G) offers 25.3 mA/cm² above the band gap of 1.60 eV, of which a film 500 nm thick on a mirror, with no reflection at its front, absorbs 9.8 by direct transitions. With only the radiative loss of a perfect absorber with that gap, a film's efficiency would be 11.6%. With so indirect a gap a real film also absorbs with a phonon's help, as silicon does, and could be far more efficient.", "Spin–orbit coupling, which is left out, narrows the band gap by an estimated 0.14 eV, and may move the onsets by as much. The absorption at 589 nm could then be much stronger."]}, "run_times": {"this_property": ["HSE06 single point with band energies (18 atoms, 24 k-points, bands at 5 k-points, spin-polarised): 49 s on 16 vCPUs (AMD EPYC).", "r²SCAN+rVV10 single point with independent-particle optics (18 atoms, 96 k-points, 48-point k-mesh for the optics, 219 bands, k·p interpolation between the k-points, spin-polarised): 1.9 min on 16 vCPUs (Intel Xeon).", "r²SCAN+rVV10 single point with independent-particle optics (18 atoms, 96 k-points, 1 k-point for the optics, 37 empty bands, spin-polarised): 57 s on 16 vCPUs (Intel Xeon).", "Together these used 59 vCPU-minutes."]}}